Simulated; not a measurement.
{"formula": "C8H8ClNO6", "space_group": "P-1", "property": "orbital make-up of the electronic states", "method": {"name": "r²SCAN+rVV10, with Löwdin's projections of the states", "program": "our DFT code", "known_error": "In our tests on 61 crystals, our DFT code and VASP agreed within 0.05 eV on a centre and 1 point on a share nine times in ten, but another choice of orbitals often changes a share by 10 to 60% of itself, and typically moves a centre by 0.1 eV, or by 0.3 for an early metal's d and 0.7 for a metal's p."}, "notes": ["Our DFT code projects the states on free atoms' orbitals, made orthogonal by Löwdin's method, and our own script averages over energy, so counts and shares are approximate.", "A shell's centre is the mean energy of the middle 80% of its filled states, over all its element's atoms, and its marks are the means around their 10% and 90% points. Its count includes its share of the bonds, so a formally empty shell has one too.", "Energies are from the valence-band top, and states are counted down to −12 eV. A shell may have gaps between its marks, so its centre is a mean and needn't be a level. Weight in a distant band can pull a mark far out, and the centre too.", "The shares of the highest filled and the lowest empty state are means over any states that are degenerate with them. Those within 0.3 eV can differ, since a flatter band nearby can outweigh that state.", "The rest of the states lies in shells that aren't named, such as most elements' outer s, or in no orbital, as between the atoms.", "The remaining notes are on the crystal's structure and ground state.", "In a crystal of molecules, the gap in r²SCAN+rVV10 was typically 35 to 45% narrower than by G₀W₀ in our tests."], "caution": "Some of these results are doubtful; see the notes after them.", "structure": {"cell": {"a": 4.88, "b": 8.288, "c": 12.155, "alpha": 105.24, "beta": 97.79, "gamma": 96.7}, "sites": [["C", "2i", 0.0061, 0.0096, 0.3284], ["C", "2i", 0.1125, 0.6698, 0.9374], ["C", "2i", 0.1827, 0.0796, 0.7693], ["C", "2i", 0.2088, 0.7473, 0.6596], ["C", "2i", 0.3556, 0.746, 0.0303], ["C", "2i", 0.3845, 0.9099, 0.0893], ["C", "2i", 0.3955, 0.0013, 0.8131], ["C", "2i", 0.4029, 0.8313, 0.7569], ["H", "2i", 0.0449, 0.538, 0.1766], ["H", "2i", 0.1189, 0.2347, 0.456], ["H", "2i", 0.171, 0.9565, 0.3688], ["H", "2i", 0.1678, 0.2105, 0.8087], ["H", "2i", 0.2047, 0.6174, 0.6113], ["H", "2i", 0.2289, 0.9842, 0.0654], ["H", "2i", 0.437, 0.2339, 0.2116], ["H", "2i", 0.5023, 0.6638, 0.0482], ["O", "2i", 0.0791, 0.2572, 0.0877], ["O", "2i", 0.1246, 0.509, 0.8832], ["O", "2i", 0.2482, 0.356, 0.6196], ["O", "2i", 0.3075, 0.5032, 0.39], ["O", "2i", 0.3427, 0.6725, 0.2617], ["O", "2i", 0.4255, 0.8032, 0.4638], ["N", "2i", 0.0129, 0.8284, 0.62], ["Cl", "2i", 0.4546, 0.6544, 0.3745]], "relaxed_in": "r²SCAN+rVV10", "starting_structure": "a measured one from the Crystallography Open Database"}, "values": {"filled_shells": {"C 2p": {"electrons_per_atom": 2.7, "centre_eV": -4.62, "lower_mark_eV": -9.6, "upper_mark_eV": -0.7}, "H 1s": {"electrons_per_atom": 0.6, "centre_eV": -5.84, "lower_mark_eV": -10.0, "upper_mark_eV": -2.8}, "O 2p": {"electrons_per_atom": 4.7, "centre_eV": -3.02, "lower_mark_eV": -7.7, "upper_mark_eV": -0.4}, "N 2p": {"electrons_per_atom": 3.5, "centre_eV": -6.43, "lower_mark_eV": -10.8, "upper_mark_eV": -2.2}, "Cl 3p": {"electrons_per_atom": 1.4, "centre_eV": -7.4, "lower_mark_eV": -7.7, "upper_mark_eV": -5.7}}, "shares_within_0.3_eV_of_the_valence_band_top_percent": {"O 2p": 56, "C 2p": 38, "N 2p": 3, "H 1s": 1, "the rest": 2}, "shares_within_0.3_eV_of_the_conduction_band_bottom_percent": {"C 2p": 76, "N 2p": 12, "O 2p": 9, "the rest": 3}, "shares_of_the_highest_filled_state_percent": {"C 2p": 76, "O 2p": 17, "N 2p": 6, "the rest": 1}, "shares_of_the_lowest_empty_state_percent": {"C 2p": 76, "O 2p": 11, "N 2p": 10, "the rest": 3}}, "ground_state": {"method": "r²SCAN+rVV10", "program": "our DFT code", "energy_above_hull_meV_per_atom": 529, "magnetic_order": "none"}, "notes_on_the_results": {"notes": ["What a shell has below the lowest energy that is counted, as in the 2s bands of N, O and F, is left out, so its count can be short. That limit may run through a band here, so the marks and centres of H 1s and N 2p may depend on it.", "The remaining notes are on the crystal's structure and ground state.", "Its volume ends 7% smaller than in the measured structure from which it began. The calculation leaves out thermal and zero-point expansion."]}, "run_times": {"this_property": ["Our DFT code, r²SCAN+rVV10 single point with density of states (48 atoms, 72 k-points, 420-point k-mesh for the density of states): 69 s on 16 vCPUs (AMD EPYC)."]}}